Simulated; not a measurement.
{"formula": "Ir2AuIn4", "space_group": "R-3m", "property": "Mössbauer parameters", "of": {"nucleus": "193Ir"}, "method": {"name": "r²SCAN", "program": "dft", "known_error": "These runs use's own PAW data, which differ from the ground state's."}, "notes": ["Spin–orbit coupling is left out, which can move the gradients at and beside Ir, Au and In. In our tests it moved some heavy elements' by next to nothing, and Bi's in Bi₂Se₃ by over half."], "values": {"sites": {"Ir": {"isomer_shift_mm_per_s": 0.22, "quadrupole_splitting_mm_per_s": -3.32, "Vzz_1e21_V_per_m2": -21.6, "asymmetry": 0, "Vzz_axis": "along c (along its bonds to Au and In)"}}}, "structure": {"cell": {"a": 4.283, "c": 28.35}, "sites": [["Ir", "6c", 0, 0, 0.0969], ["Au", "3a", 0, 0, 0], ["In", "6c", 0, 0, 0.1963], ["In", "6c", 0, 0, 0.39]], "relaxed_in": "r²SCAN", "starting_structure": "a calculated one from the Alexandria database"}, "ground_state": {"method": "r²SCAN", "program": "dft", "energy_above_hull_meV_per_atom": 61, "magnetic_order": "none"}, "notes_on_the_results": {"notes": ["The parameters are for atoms at rest. Velocities are for the γ ray of 73 keV. The splitting has the sign of eQVzz, for the ground level's tabulated quadrupole moment Q of +751 mb (Stone, IAEA, INDC(NDS)-0833, 2021).", "By Löwdin's projections in the DFT code, Ir's d orbitals hold 8.30 electrons, and dxy + dx²−y² − (dxz + dyz)/2 − dz² is +0.05, with z along the axis of Vzz. These counts move charge from anions to cations, so they compare only between sites with like neighbours, and to about 0.03 electron. A positive imbalance makes Vzz more positive, but uneven p orbitals, which aren't counted, often outweigh it.", "The isomer shift is against Ir metal, from the density at the nucleus by a straight line that is fitted to the measured shifts of 7 sites. So few sites make the known error itself unsure, and five of them are complex ions, which we calculated in salts of our own choice."]}, "run_times": {"this_property": ["r²SCAN single point with electric field gradients (7 atoms, 3,200 k-points): 76 s on 4 vCPUs (Intel Xeon).", "r²SCAN single point with electric field gradients on a coarser k-mesh as a check (7 atoms, 1,350 k-points): 40 s on 4 vCPUs (Intel Xeon).", "r²SCAN single point (7 atoms, 722 k-points): 19 s on 4 vCPUs (AMD EPYC).", "Together these used 9.0 vCPU-minutes."]}}